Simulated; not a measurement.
{"formula": "La8RuSn2", "space_group": "C2/m", "property": "Mössbauer parameters", "of": {"nucleus": "119Sn"}, "method": {"name": "r²SCAN", "program": "dft", "known_error": "In our tests its isomer shifts missed 27 measured ones by 0.12 mm/s on average, and its splittings were typically a quarter off, and too large for tin(II)."}, "notes": ["The parameters are for atoms at rest. Velocities are for the γ ray of 23.87 keV. The splitting has the sign of eQVzz, for the excited level's tabulated quadrupole moment Q of −132 mb (Stone, IAEA, INDC(NDS)-0833, 2021).", "The isomer shift is against CaSnO₃ or SnO₂, from the density at the nucleus by a straight line that is fitted to the measured shifts of 27 sites. How well it ranks similar crystals hasn't been tested.", "Spin–orbit coupling is left out, which can move the gradients at and beside Sn. In our tests it moved some heavy elements' by next to nothing, and Bi's in Bi₂Se₃ by over half.", "Where the asymmetry is near 1, the signs and Vzz's axis say little."], "values": {"sites": {"Sn": {"isomer_shift_mm_per_s": 1.8, "quadrupole_splitting_mm_per_s": 0.5, "Vzz_1e21_V_per_m2": -5.38, "asymmetry": 0.85, "Vzz_axis": "along b"}}}, "structure": {"cell": {"a": 18.651, "b": 5.704, "c": 6.984, "beta": 111.4}, "sites": [["La", "4i", 0.093, 0, 0.3948], ["La", "4i", 0.1415, 0, 0.9116], ["La", "4i", 0.2874, 0, 0.7598], ["La", "4i", 0.5002, 0, 0.7766], ["Ru", "2a", 0, 0, 0], ["Sn", "4i", 0.3239, 0, 0.3131]], "relaxed_in": "r²SCAN", "starting_structure": "a calculated one from the Alexandria database"}, "ground_state": {"method": "r²SCAN", "program": "dft", "energy_above_hull_meV_per_atom": 58, "magnetic_order": "none"}, "notes_on_the_results": {"notes": ["By Löwdin's projections, Sn's valence shell holds 1.36 s and 2.99 p electrons, of which the p orbital along the axis of Vzz holds 0.99 electrons, and the two across it 1.00 each on average. These counts move charge from anions to cations, so they compare only between sites with like neighbours, and to about 0.03 electron. In our tests an imbalance of under 0.2 electron followed the gradient poorly. In a few test crystals an s electron was worth about +3.6 mm/s of shift, and a p electron −0.4."]}, "run_times": {"this_property": ["r²SCAN single point with electric field gradients, 2 runs (11 atoms): 16 s (243 k-points) and 33 s (540 k-points) on 16 vCPUs (Intel Xeon).", "r²SCAN single point (11 atoms, 243 k-points): 24 s on 16 vCPUs (Intel Xeon).", "Together these used 19 vCPU-minutes."]}}